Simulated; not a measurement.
{"formula": "Sn2P2O7", "space_group": "C2/c", "property": "orbital make-up of the electronic states", "method": {"name": "r²SCAN+rVV10, with Löwdin's projections of the states", "program": "our DFT code", "known_error": "In our tests on 61 crystals, our DFT code and VASP agreed within 0.05 eV on a centre and 1 point on a share nine times in ten, but another choice of orbitals often changes a share by 10 to 60% of itself, and typically moves a centre by 0.1 eV, or by 0.3 for an early metal's d and 0.7 for a metal's p."}, "notes": ["Our DFT code projects the states on free atoms' orbitals, made orthogonal by Löwdin's method, and our own script averages over energy, so counts and shares are approximate.", "A shell's centre is the mean energy of the middle 80% of its filled states, over all its element's atoms, and its marks are the means around their 10% and 90% points. Its count includes its share of the bonds, so a formally empty shell has one too.", "Energies are from the valence-band top, and states are counted down to −12 eV, or −17 for Sn 5s. A shell may have gaps between its marks, so its centre is a mean and needn't be a level. Weight in a distant band can pull a mark far out, and the centre too.", "The shares of the highest filled and the lowest empty state are means over any states that are degenerate with them. Those within 0.3 eV can differ, since a flatter band nearby can outweigh that state.", "The rest of the states lies in shells that aren't named, such as most elements' outer s, or in no orbital, as between the atoms.", "These states are calculated without spin–orbit coupling, which would split Sn 5p.", "The remaining notes are on the crystal's structure and ground state.", "The gap in r²SCAN+rVV10 is typically 20 to 30% too narrow, by our tests."], "caution": "Some of these results are doubtful; see the notes after them.", "structure": {"cell": {"a": 6.868, "b": 8.157, "c": 11.715, "beta": 96.61}, "sites": [["Sn", "8f", 0.0372, 0.1916, 0.0529], ["P", "8f", 0.1877, 0.443, 0.7089], ["O", "4e", 0, 0.6503, 0.25], ["O", "8f", 0.1143, 0.3957, 0.1568], ["O", "8f", 0.1675, 0.0354, 0.1846], ["O", "8f", 0.238, 0.17, 0.3809]], "relaxed_in": "r²SCAN+rVV10", "starting_structure": "a calculated one from the Alexandria database"}, "values": {"filled_shells": {"Sn 5s": {"electrons_per_atom": 1.6, "centre_eV": -4.28, "lower_mark_eV": -9.5, "upper_mark_eV": -0.5}, "Sn 5p": {"electrons_per_atom": 1.2, "centre_eV": -4.37, "lower_mark_eV": -8.3, "upper_mark_eV": -1.0}, "P 3p": {"electrons_per_atom": 1.1, "centre_eV": -6.91, "lower_mark_eV": -10.1, "upper_mark_eV": -3.8}, "O 2p": {"electrons_per_atom": 5.0, "centre_eV": -4.53, "lower_mark_eV": -8.6, "upper_mark_eV": -2.2}}, "shares_within_0.3_eV_of_the_valence_band_top_percent": {"Sn 5s": 51, "O 2p": 27, "Sn 5p": 17, "P 3p": 1, "the rest": 3}, "shares_within_0.3_eV_of_the_conduction_band_bottom_percent": {"Sn 5p": 73, "O 2p": 10, "Sn 5s": 2, "P 3p": 1, "the rest": 14}, "shares_of_the_highest_filled_state_percent": {"Sn 5s": 50, "O 2p": 28, "Sn 5p": 20, "P 3p": 1, "the rest": 1}, "shares_of_the_lowest_empty_state_percent": {"Sn 5p": 71, "O 2p": 10, "Sn 5s": 2, "P 3p": 1, "the rest": 16}}, "ground_state": {"method": "r²SCAN+rVV10", "program": "our DFT code", "energy_above_hull_meV_per_atom": 41, "magnetic_order": "none"}, "notes_on_the_results": {"notes": ["What a shell has below the lowest energy that is counted, as in the 2s bands of N, O and F, is left out, so its count can be short. That limit may run through a band here, so the marks and centres of P 3p may depend on it.", "The remaining notes are on the crystal's structure and ground state.", "The crystal lies 41 meV per atom above another structure of this formula, a measured one (COD 4000542) in space group P-1."]}, "run_times": {"this_property": ["Our DFT code, r²SCAN+rVV10 single point with density of states (22 atoms, 75 k-points, 605-point k-mesh for the density of states): 52 s on 16 vCPUs (Intel Xeon)."]}}